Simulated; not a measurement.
{"formula": "Y5TeS4", "space_group": "C2/m", "property": "optical response and colour of a metal", "method": {"name": "r²SCAN", "program": "dft", "known_error": "In our tests on 21 metals, its reflectance near 633 nm missed the measured one by 4 percentage points in the median, but by 19 to 28 in copper, TiN and AuAl₂, and in an earlier test by 38 in VN."}, "notes": ["The spectrum is that of independent particles, without local fields or spin–orbit coupling. The free electrons' damping isn't calculated, but taken as 0.1 eV. The transitions between bands are smeared by 0.1 eV, and their lifetimes, which would smooth peaks and dips, are left out.", "A reflectance is a flat surface's at normal incidence, and the colour is that of its mirror reflection in daylight. They and ε are means over polarisations. The film is free-standing and has that mean ε, and the sunlight is AM1.5G. The sphere is far smaller than the wavelength, and a value for a range is a mean over photon energy.", "The lowest plasmon is taken as the first energy at which ε₁ rises through zero with an ε₂ under 2, or under 5 if that zero is sharp. The strongest peak of energy loss can lie far higher."], "values": {"unscreened_plasma_energy_of_free_electrons_eV": 4.18, "least_unscreened_plasma_energy_over_polarisations_eV": 3.42, "polarisation_of_plasmon_and_onset": "in the direction in which the crystal conducts best", "lowest_plasmon_eV": 2.76, "interband_onset_eV": null, "width_of_clear_window_above_plasmon_eV": 0.0, "reflectance_percent": {"450 nm": 24, "550 nm": 54, "633 nm": 69, "650 nm": 71}, "permittivity_at_633_nm": {"ε1": -5.8, "ε2": 3.7}, "interband_ε2": {"0.5 eV": 84, "0.75 eV": 33, "1 eV": 19, "1.25 eV": 9.8, "1.5 eV": 5.9, "2 eV": 3.4, "3 eV": 2.0, "5 eV": 4.5}, "plasmonic_quality_−ε1/ε2_at_633_nm": 1.5, "colour_CIELAB": {"L*": 79, "a*": 1, "b*": 36, "C*": 36}, "sunlight_absorbed_by_an_opaque_piece_percent": 34, "daylight_through_a_10_nm_film_percent": 69, "width_of_hyperbolic_range_eV": 0.0, "absorption_of_a_small_sphere_in_water_um2_per_um3": {"400 to 700 nm": 50, "700 to 1350 nm": 5.9}, "mean_interband_ε2_from_800_to_2500_nm": 25}, "structure": {"cell": {"a": 13.3, "b": 3.984, "c": 9.844, "beta": 119.65}, "sites": [["Y", "2a", 0, 0, 0], ["Y", "4i", 0.2123, 0, 0.8191], ["Y", "4i", 0.3852, 0, 0.6138], ["Te", "2c", 0, 0, 0.5], ["S", "4i", 0.2051, 0, 0.2924], ["S", "4i", 0.4064, 0, 0.1063]], "relaxed_in": "r²SCAN", "starting_structure": "a calculated one from the Alexandria database"}, "ground_state": {"method": "r²SCAN", "program": "dft", "energy_above_hull_meV_per_atom": 59, "magnetic_order": "none"}, "notes_on_the_results": {"notes": ["The free electrons' plasma energy is 4.18 eV (4.6 along b, 4.4 at 56° from c and 3.4 at 26° from a). The plasmon is given for light polarised in the direction in which the crystal conducts best. With the transitions between bands, the lowest plasmon lies at 2.76 eV, where that polarisation's ε₁ rises through zero and ε₂, with the free electrons' part, is 1.8.", "For light polarised in the direction in which the crystal conducts best, the ε₂ of the transitions between bands is already over 1 at 0.3 eV, the lowest energy that is looked at, so no onset is given. It is over 1 at the plasmon, so no clear window, in which it would stay under 1, opens there.", "At 633 nm, depending on the polarisation, the reflectance runs from 66 to 73%, a contrast of 8 points by the unrounded values.", "Between 0.5 and 5 eV, a small sphere of it in water absorbs with its most prominent peak at 2.25 eV, where its cross-section for each volume is 76 μm² per μm³ and ε is −2.9 + 2.4i for the polarisation that absorbs most. The sphere's plasmon needs ε₁ near −3.5 and a small ε₂.", "From 7.79 eV to 7.95 eV, ε₁ is negative for one polarisation and positive for another, and that is the widest of several such stretches. But to count as hyperbolic it has to be larger in size than ε₂ in both, and no such range is 0.05 eV wide. Within that stretch it comes nearest at 7.84 eV, where ε is −0.27 + 7.2i along b and 0.25 + 6.5i at 17° from c."]}, "run_times": {"this_property": ["r²SCAN single point with independent-particle optics (10 atoms, 288 k-points, 138 bands, k·p interpolation between the k-points): 45 s on 16 vCPUs (AMD EPYC)."]}}